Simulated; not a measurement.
{"formula": "Bi2Mo3O12", "space_group": "P2_1/c", "property": "relaxed structure and ground state", "method": {"name": "rVV10", "program": "VASP 6.6.1", "in_general": "The crystal is relaxed with density functional theory in VASP, a plane-wave PAW code, using rVV10, a nonlocal van der Waals functional, with spin. DFT starts from a learned potential's guess (PET-MAD or PET-OMat) where that lies near the starting structure, and from the starting structure too where the guess goes far. A few collinear magnetic orders are tried wherever a moment survives, and the relaxation keeps the starting symmetry unless such an order lowers it. All this is at 0 K, for perfectly ordered crystals, without zero-point energy, spin–orbit coupling or a Hubbard U. VASP gives the energies, forces and stresses, and our own optimiser moves the atoms and the cell, with the stress corrected for the finite cutoff.", "caveats": ["Spin–orbit coupling, which is left out, may narrow this gap. In our tests on 266 insulators with bismuth, pooled over methods from PBE and r²SCAN to hybrids and G₀W₀, it took 0.45 eV off the gap in the median, and up to 1.7."]}, "values": {"volume_Å3_per_atom": 14.84, "density_g_per_cm3": 5.91, "formation_energy_eV_per_atom": -1.962, "band_gap_eV": 2.61, "least_direct_gap_eV": 2.68, "magnetic_order": "none"}, "structure": {"cell": {"a": 7.592, "b": 11.816, "c": 11.917, "beta": 109.28}, "sites": [["Bi", "4e", 0.0971, 0.1345, 0.4278], ["Bi", "4e", 0.2594, 0.6223, 0.7422], ["Mo", "4e", 0.0732, 0.6304, 0.4113], ["Mo", "4e", 0.2423, 0.108, 0.7651], ["Mo", "4e", 0.4131, 0.6303, 0.0837], ["O", "4e", 0.0695, 0.1942, 0.8054], ["O", "4e", 0.0544, 0.0533, 0.227], ["O", "4e", 0.1036, 0.2184, 0.0669], ["O", "4e", 0.1726, 0.5556, 0.5509], ["O", "4e", 0.1246, 0.0436, 0.6194], ["O", "4e", 0.2287, 0.7068, 0.1244], ["O", "4e", 0.2392, 0.7261, 0.39], ["O", "4e", 0.2931, 0.543, 0.9581], ["O", "4e", 0.3166, 0.0031, 0.8715], ["O", "4e", 0.4052, 0.1982, 0.4568], ["O", "4e", 0.4778, 0.0387, 0.2967], ["O", "4e", 0.4419, 0.1877, 0.7601]], "relaxed_in": "rVV10", "starting_structure": "a calculated one from the Materials Project", "before_relaxation": {"space_group": "P2_1/c", "cell": {"a": 7.695, "b": 11.408, "c": 11.848, "beta": 114.31}, "sites": [["Bi", "4e", 0.093, 0.1293, 0.4224], ["Bi", "4e", 0.2611, 0.6328, 0.7582], ["Mo", "4e", 0.0477, 0.6154, 0.4189], ["Mo", "4e", 0.2594, 0.1318, 0.7952], ["Mo", "4e", 0.4239, 0.6484, 0.1069], ["O", "4e", 0.0471, 0.2075, 0.8012], ["O", "4e", 0.059, 0.0517, 0.2384], ["O", "4e", 0.1244, 0.2119, 0.0769], ["O", "4e", 0.1421, 0.5485, 0.5752], ["O", "4e", 0.1526, 0.0575, 0.6535], ["O", "4e", 0.22, 0.6961, 0.1464], ["O", "4e", 0.2328, 0.7074, 0.4279], ["O", "4e", 0.297, 0.5578, 0.9777], ["O", "4e", 0.3105, 0.0272, 0.9056], ["O", "4e", 0.3785, 0.2068, 0.4307], ["O", "4e", 0.4579, 0.0479, 0.2802], ["O", "4e", 0.4831, 0.1889, 0.7897]]}}, "notes_on_the_results": {"notes": ["Relaxed Bi₂Mo₃O₁₂: space group P2_1/c, 68 atoms in the primitive cell, 14.84 Å³ per atom, 5.91 g/cm³", "Neighbours: Bi1 and Bi2 have 8 O at 2.29 to 2.67 Å. Mo1, Mo2 and Mo3 have 4 O at 1.73 to 1.86 Å [MoO₄ tetrahedron, angles 103 to 124°]. O1, O2, O5, O6 and O8 have 1 Mo at 1.80 to 1.86 Å and 2 Bi at 2.43 to 2.67 Å. O3, O4, O7, O10, O11 and O12 have 1 Mo at 1.76 to 1.81 Å and 1 Bi at 2.29 to 2.55 Å (Mo–O–Bi 129 to 141°). O9 has 1 Mo at 1.73 Å. The shortest Bi–Mo distance is 3.72 Å and Mo–Mo 3.75 Å.", "DFT ends in this structure both from the starting structure and from a learned potential's guess.", "Formation energy: −1.962 eV per atom, from rhombohedral Bi (space group R-3m), bcc Mo (space group Im-3m) and O₂ molecules.", "Magnetism: no moments survive from a start with parallel spins.", "Band gap (rVV10): 2.61 eV, indirect, from a point near k = (0.2, 0, −0.26) to a point near k = (0.4, 0, 0.01). At their nearest, the two edges' k-points lie 0.27 Å⁻¹ apart. The least direct gap is 2.68 eV, at a point near k = (0.32, 0.01, −0.23). Spin–orbit coupling, which is left out, may narrow this gap. In our tests on 266 insulators with bismuth, pooled over methods from PBE and r²SCAN to hybrids and G₀W₀, it took 0.45 eV off the gap in the median, and up to 1.7. Here k is in the reciprocal axes of the conventional cell."]}, "run_times": {"this_calculation": ["The learned potential PET-MAD, first guess at the structure, which DFT may not use (68 atoms): 33 s on 4 vCPUs (AMD EPYC).", "VASP, rVV10 single point, 3 runs (68 atoms): from 11 min (6 k-points, spin-polarised, light settings) to 32 min (24 k-points) on 32 vCPUs, summing to 57 min.", "The learned potential PET-OMat, finite-difference Hessian to precondition DFT's relaxation, 3 runs (68 atoms): 24 to 31 s each on 4 vCPUs (AMD EPYC), summing to 79 s.", "VASP, rVV10 relaxation, 3 runs (68 atoms): from 21 min (4 k-points, 3 steps) to 95 min (4 k-points, 17 steps) on 32 vCPUs, summing to 2.7 h.", "VASP, rVV10 single point with band energies (68 atoms, 12 k-points, bands at 128 k-points): 2.6 h on 32 vCPUs (Intel Xeon).", "Together these used 201 vCPU-hours."]}}